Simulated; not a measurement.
{"formula": "PoO2", "space_group": "Fm-3m", "property": "point defect", "of": {"defect": "interstitial H"}, "method": {"name": "r²SCAN supercell at one k-point, searched from several starting structures in PBEsol, corrected for its size, and set against HSE06's band edges", "program": "VASP 6.6.1, with our DFT code for the band edges and the permittivity, and pydefect 0.10.1 for the correction", "known_error": "Hydrogen's levels were 0.07 eV from measured ones on average in eight semiconductors; formation energies were 0.5 eV off for Schottky and Frenkel pairs, nearly all in halides, and a like calculation of neutral oxygen vacancies was 0.8 eV off."}, "notes": ["Only the nearest neighbours are listed, so longer bonds may be left out. In such a compound of Po, HSE06's gap may be too wide as well as too narrow, and the levels' depths err with it. The edges' error also passes into the formation energies of charged states, and of those with a shallow or localised carrier.", "The remaining notes are on the crystal's structure and ground state.", "A real form can lie above another if it is made at high pressure or temperature. DFT can also misrank two forms, as r²SCAN puts rutile above anatase, and hcp Co above bcc.", "Nearly all the compounds of Po from which the hull is built are copies of like elements' compounds, so a missing competing phase is likelier than usual.", "Without spin–orbit coupling, the gap in r²SCAN of a compound of Pb, Bi or Po can be far wider than the real one, as it is in PbTe and Bi₂Te₃.", "With spin–orbit coupling a gap in r²SCAN is usually too narrow, so it needn't be nearer the real one than the gap without."], "caution": "The crystal's structure or ground state is in some doubt; see the notes after the results.", "values": {"host_band_gap_eV": 2.58, "stable_charges": [1, -1], "transition_levels": [{"charges": "+1/-1", "above_valence_band_eV": 2.34, "below_conduction_band_eV": 0.24}], "formation_energy_with_fermi_level_at_valence_band_top_eV": {"+1": -1.03, "-1": 3.65}, "formation_energy_with_fermi_level_in_mid_gap_eV": 0.26, "growth_for_these_energies": {"favours_the_defect": "most", "chemical_potentials_from_elements_at_0_K_eV": {"H": -0.86}, "in_equilibrium_with": ["elemental Po", "solid PoO(OH)₂ (structure by analogy)"]}}, "structure": {"cell": {"a": 5.453}, "sites": [["Po", "4a", 0, 0, 0], ["O", "8c", 0.25, 0.25, 0.25]], "relaxed_in": "r²SCAN", "starting_structure": "a measured one from the Crystallography Open Database"}, "ground_state": {"method": "r²SCAN", "program": "our DFT code", "energy_above_hull_meV_per_atom": 73, "magnetic_order": "none"}, "notes_on_the_results": {"notes": ["Charges from +1 to −1 were calculated, in a supercell of 60 atoms whose images lie 10.2 Å apart. There, at one mean-value k-point, away from Γ, VASP relaxed nine defect structures with PBEsol, and then, with r²SCAN, the best at each charge that the defect held. A relaxation stops, often at its first step in the second functional, once it is predicted to gain under 4 meV more in the first or 8 meV in the second, and that gain is counted. One that runs out of steps may have up to 50 meV left. The size correction (after Kumagai and Oba) uses a static permittivity of over 200.", "Aligned by the mean electrostatic potential, HSE06's valence-band top lies 0.51 eV below r²SCAN's, and its conduction-band bottom 0.13 eV above r²SCAN's, whose gap is 1.94 eV with the supercell's settings. These values leave out spin–orbit coupling, which narrows the ground state's gap by 0.62 eV. Unless it is said below, a deep level stays put while those edges move, so its depth changes by that edge's shift.", "The level (+1/−1) takes more than one electron at once (negative U), and there the charge 0 lies 0.24 eV higher by a hydrogen-like estimate.", "At a charge of +1, it has 1 O at 0.98 Å. At a charge of −1, it has 1 Po at 1.80 Å.", "From H₂ gas at 1000 K and 1 bar, whatever else that would form, H⁺ costs −1.18 eV with the Fermi level at the valence-band top.", "H₂ and O₂ are taken as no richer than at 1000 K and 1 bar, and all else is at 0 K. Steam and hydrogen's other gaseous compounds are counted only as solids at 0 K, so in a crystal that hydrogen reduces easily the true formation energy is higher. With the Fermi level less than 1.03 eV above the valence-band top its energy is below zero, so it would form until it had pushed the Fermi level back.", "The remaining notes are on the crystal's structure and ground state.", "Its volume ends 9% smaller than in the measured structure from which it began, which is beyond the usual error.", "The crystal lies 73 meV per atom above another structure of this formula, one built by analogy with a form of TeO₂, in space group Pbca."]}, "run_times": {"this_property": ["Our DFT code, r²SCAN single point (3 atoms, 6×6×6 k-mesh): 2 s on 4 vCPUs (AMD EPYC).", "Our DFT code, HSE06 single point with band energies (3 atoms, 6×6×6 k-mesh, bands at 2 k-points): 9 s on 16 vCPUs (AMD EPYC).", "Our DFT code, r²SCAN single point with band energies (3 atoms, 432 k-points, bands at 4 k-points): 2 s on 4 vCPUs (AMD EPYC).", "Our DFT code, r²SCAN DFPT Γ-point phonons, permittivity and Born charges with their ground state (3 atoms, 6×6×6 k-mesh, 6×6×6 k-mesh for the field's response in a reduced basis, 10×10×10 k-mesh for the sum of the electric susceptibility): 22 s on 4 vCPUs (Intel Xeon 6975P-C).", "Our DFT code, r²SCAN DFPT Γ-point phonons with their ground state (3 atoms, 1,024 k-points): 1.9 min on 4 vCPUs (AMD EPYC 7R43).", "pydefect, finite-size charge corrections, 9 runs: 2 to 3 s each on 4 vCPUs (AMD EPYC), summing to 22 s.", "Its runs, timed or not, include those on the perfect crystal, and any on an element, but not those behind its hull of competing phases."]}}